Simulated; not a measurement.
{"formula": "KGdAu2Sb2", "space_group": "P-3m1", "property": "relaxed structure and formation energy", "method": {"name": "r²SCAN+rVV10", "program": "dft"}, "notes": ["A learned potential took the relaxation's first steps, and DFT finished it. No distortion of lower symmetry was looked for, except any that an order of spins or orbitals brings, so the crystal may be unstable against one.", "The values with spin–orbit coupling rest on a further run, with no atom moved and the spins started along c. All the others leave it out.", "The hull is built from a list of measured and predicted phases of these elements, in the same method. Most of those were relaxed by a learned potential and then loosely by DFT, which in a few left the potential's cell as it was.", "In our tests the cohesive energies of 22 transition metals missed by 0.4 eV per atom on average, and a compound carries its elements' errors in proportion.", "The states at the Fermi level are averaged over about 0.1 eV.", "Our list of phases has no other structure of this formula, so none was compared."], "caution": "Some of these results are doubtful; see the notes after them.", "values": {"formation_energy_eV_per_atom": -0.769, "energy_above_hull_meV_per_atom": 0, "cohesive_energy_eV_per_atom": 3.84, "band_gap_eV": 0.0, "states_at_fermi_level_per_eV_per_atom": 0.15, "unenhanced_sommerfeld_coefficient_mJ_per_K2_per_mol_of_atoms": 0.35, "density_g_per_cm3": 8.32, "volume_Å3_per_atom": 27.73, "magnetic_order": "ferromagnetic", "kind_of_order_is_decided_in_this_method": true, "net_moment_μB_per_formula_unit": 7.11, "formation_energy_with_spin_orbit_eV_per_atom": -0.776, "band_gap_with_spin_orbit_eV": 0.0, "states_at_fermi_level_with_spin_orbit_per_eV_per_atom": 0.15, "dimensions_of_bonding": 3, "is_polar": false, "nearest_neighbours_Å": {"Au–Sb": 2.7, "Gd–Au": 3.14, "K–Sb": 3.59}, "neighbours": {"K": "6 Sb at 3.59 Å and 6 Au at 3.89 Å", "Gd": "6 Au at 3.14 Å and 6 Sb at 3.39 Å", "Au": "3 Sb at 2.70 Å, 3 Gd at 3.14 Å and 3 K at 3.89 Å [1 more Sb at 3.77 Å]", "Sb": "3 Au at 2.70 Å, 3 Gd at 3.39 Å and 3 K at 3.59 Å"}, "lowest_mixture_of_other_formulas": [{"formula": "Gd3Au3Sb4", "space_group": "I-43d", "share_of_atoms": 0.556, "formation_energy_eV_per_atom": -0.934, "structure_is_from": "the Materials Project"}, {"formula": "K3Au3Sb2", "space_group": "R-3m", "share_of_atoms": 0.444, "formation_energy_eV_per_atom": -0.506, "structure_is_from": "the Materials Project"}], "energy_above_that_mixture_meV_per_atom": -25}, "structure": {"cell": {"a": 4.614, "c": 9.022}, "sites": [["K", "1a", 0, 0, 0], ["Gd", "1b", 0, 0, 0.5], ["Au", "2d", "1/3", "2/3", 0.3149], ["Sb", "2d", "1/3", "2/3", 0.7325]], "relaxed_in": "r²SCAN+rVV10", "before_relaxation": {"source": "a guess, made by putting other elements into another crystal's structure, and relaxing or resizing it with learned potentials", "space_group": "P-3m1", "cell": {"a": 4.638, "c": 9.088}, "sites": [["K", "1a", 0, 0, 0], ["Gd", "1b", 0, 0, 0.5], ["Au", "2d", "1/3", "2/3", 0.3165], ["Sb", "2d", "1/3", "2/3", 0.7268]]}}, "notes_on_the_results": {"notes": ["The formation energy is relative to bcc K, ferromagnetic hcp Gd, fcc Au and rhombohedral Sb.", "The relaxed crystal is itself among the listed phases, one built by analogy with a form of KLaAu₂Sb₂.", "Its electrons could fill whole bands, but these overlap the next by at least 0.95 eV.", "r²SCAN+rVV10 can choose the wrong magnetic order in a metal."], "on_the_method": {"known_error": "On compounds with a large volume per atom in our tests, it missed measured formation enthalpies by 0.06 eV per atom and volumes by 1.7% on average. Its competing phases and elements may have used any of our builds. Put on one zero, their energies agreed within 0.13 meV per atom in nine of ten, but about one magnetic run in fifty ended in another state."}}, "run_times": {"relaxation_and_ground_state": ["The learned potential PET-OMat, first guess at the structure, which DFT may not use (6 atoms): 8 s on 4 vCPUs (Intel Xeon).", "r²SCAN+rVV10 single point, 3 runs (6 atoms, spin-polarised): from 11 s (75 k-points) to 19 s (256 k-points, light settings) on 4 vCPUs (Intel Xeon), summing to 46 s.", "r²SCAN+rVV10 single point, 5 runs (spin-polarised): from 7 s (12 atoms, 128 k-points, light settings) to 55 s (12 atoms, 288 k-points) on 16 vCPUs, summing to 1.9 min.", "r²SCAN+rVV10 relaxation, 3 runs (spin-polarised): from 17 s (6 atoms, 243 k-points, 5 steps) to 66 s (12 atoms, 288 k-points, 4 steps) on 16 vCPUs (Intel Xeon), summing to 1.8 min.", "r²SCAN+rVV10 single point with band energies (6 atoms, 576 k-points, bands at 178 k-points, spin-polarised): 16 s on 16 vCPUs (Intel Xeon).", "r²SCAN+rVV10 single point with density of states (6 atoms, 196 k-points, 1,568-point k-mesh for the density of states, spin-polarised): 6 s on 16 vCPUs (AMD EPYC).", "r²SCAN+rVV10+SOC single point with density of states (6 atoms, 196 k-points, 1,568-point k-mesh for the density of states): 16 s on 16 vCPUs (AMD EPYC).", "Together these used 73 vCPU-minutes."]}}